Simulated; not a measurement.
{"formula": "Ca3Ga4Ge4", "space_group": "Immm", "property": "optical response and colour of a metal", "method": {"name": "r²SCAN", "program": "dft", "known_error": "In our tests on 21 metals, its reflectance near 633 nm missed the measured one by 4 percentage points in the median, but by 19 to 28 in copper, TiN and AuAl₂, and in an earlier test by 38 in VN."}, "notes": ["The spectrum is that of independent particles, without local fields or spin–orbit coupling. The free electrons' damping isn't calculated, but taken as 0.1 eV. The transitions between bands are smeared by 0.1 eV, and their lifetimes, which would smooth peaks and dips, are left out.", "A reflectance is a flat surface's at normal incidence, and the colour is that of its mirror reflection in daylight. They and ε are means over polarisations. The film is free-standing and has that mean ε, and the sunlight is AM1.5G. The sphere is far smaller than the wavelength, and a value for a range is a mean over photon energy. The dip is the lowest clear local minimum from 390 to 750 nm, and its place is only rough.", "The lowest plasmon is taken as the first energy at which ε₁ rises through zero with an ε₂ under 2, or under 5 if that zero is sharp. The strongest peak of energy loss can lie far higher. Over 8 eV ε₁ often grazes zero, so the plasmon can be many eV wide, and another zero could have counted. Its energy hasn't been tested against measurement."], "values": {"unscreened_plasma_energy_of_free_electrons_eV": 4.51, "least_unscreened_plasma_energy_over_polarisations_eV": 3.56, "polarisation_of_plasmon_and_onset": "along b", "lowest_plasmon_eV": 13.68, "interband_onset_eV": null, "reflectance_percent": {"450 nm": 59, "550 nm": 62, "633 nm": 62, "650 nm": 62}, "permittivity_at_633_nm": {"ε1": -4.0, "ε2": 29}, "dip_in_reflectance": {"wavelength_nm": 470, "reflectance_percent": 58}, "interband_ε2": {"0.5 eV": 62, "0.75 eV": 44, "1 eV": 44, "1.25 eV": 38, "1.5 eV": 34, "2 eV": 28, "3 eV": 18, "5 eV": 5.7}, "plasmonic_quality_−ε1/ε2_at_633_nm": 0.14, "colour_CIELAB": {"L*": 83, "a*": 0, "b*": 3, "C*": 3}, "sunlight_absorbed_by_an_opaque_piece_percent": 36, "daylight_through_a_10_nm_film_percent": 17, "width_of_hyperbolic_range_eV": 0.0, "absorption_of_a_small_sphere_in_water_um2_per_um3": {"400 to 700 nm": 12, "700 to 1350 nm": 3.9}, "mean_interband_ε2_from_800_to_2500_nm": 43}, "structure": {"cell": {"a": 4.682, "b": 6.947, "c": 14.455}, "sites": [["Ca", "2a", 0, 0, 0], ["Ca", "4j", 0.5, 0, 0.3767], ["Ga", "8l", 0, 0.3034, 0.3287], ["Ge", "4h", 0, 0.1867, 0.5], ["Ge", "4i", 0, 0, 0.2138]], "relaxed_in": "r²SCAN", "starting_structure": "a calculated one from the Alexandria database"}, "ground_state": {"method": "r²SCAN", "program": "dft", "energy_above_hull_meV_per_atom": 134, "magnetic_order": "none"}, "notes_on_the_results": {"notes": ["The free electrons' plasma energy is 4.51 eV (4.7 along a, 5.1 along b and 3.6 along c). The plasmon is given for light polarised along b, where the crystal conducts best. That polarisation's ε₁ first rises through zero at 0.87 eV, but with an ε₂ of 39 that is too damped to count as a plasmon. The lowest zero that is sharp, or has little loss, is the plasmon at 13.68 eV.", "For light polarised along b, the ε₂ of the transitions between bands is already over 1 at 0.3 eV, the lowest energy that is looked at, so no onset is given. A clear window, in which it stays under 1 just above the plasmon, is looked for only where the plasmon lies under 5 eV.", "At 633 nm, by axis, ε is −8.9 + 21i along a, −4.4 + 36i along b and 1.4 + 28i along c. Depending on the polarisation, it reflects 64% along a, 65% along b and 58% along c, a contrast of 7 points.", "The absorption of a small sphere of it in water has no strong, clear peak between 0.5 and 5 eV, but rises to 82 μm² per μm³ by 5 eV. The sphere's plasmon needs ε₁ near −3.5 and a small ε₂.", "From 1.30 eV to 2.03 eV, ε₁ is negative for one polarisation and positive for another, and that is the widest of several such stretches. But to count as hyperbolic it has to be larger in size than ε₂ in both, and no such range is 0.05 eV wide. Within that stretch it comes nearest at 1.52 eV, where ε is −11 + 40i along a, −1.0 + 37i along b and 4.5 + 28i along c."]}, "run_times": {"this_property": ["r²SCAN single point with independent-particle optics (11 atoms, 243 k-points, 152 bands, k·p interpolation between the k-points): 99 s on 4 vCPUs (AMD EPYC)."]}}